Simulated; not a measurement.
{"formula": "GaN", "space_group": "P6_3mc", "property": "a dopant's or impurity's charge states, levels and formation energy", "of": {"defect": "interstitial Al"}, "series": ["Guests between the atoms in GaN (P6_3mc)", "Al between the atoms in different crystals"], "results": {"r²SCAN": {"method": {"name": "r²SCAN supercell at one k-point, searched from several starting structures in PBEsol, with more supplied afterwards, corrected for its size, and set against HSE06's band edges, with the energies of the states that are stable or nearly so from a larger supercell of 140 atoms", "program": "VASP 6.6.1 for the supercells and the alignment of the band edges, and our DFT code for the host's permittivities, gap in HSE06 and competing phases, with our own scripts for the search, the relaxations and the size correction", "known_error": "As it's run here, against 10 measured levels of interstitials (all in Si or Ge), this method was 0.08 eV off on average, or 7% of the gap (18% at worst), where guessing mid-gap is 27% off. Any that it didn't find in the gap (2) count as at its edge. That passed our mark. The tests of the method as it's run here weren't blind: the calculation, and our rules for which values count, were refined after results on those cases had been seen, though nothing was fitted to them. Formation energies were checked only for 8 interstitial 3d metals in Si, and were 0.43 eV (16%) from measured ones on average, and mostly too low.", "formation_energies": "They are VASP's, all lowered by 0.10 eV, which is our DFT code's difference from it on single points at a charge of +3, each with its own elements. That is because VASP's PAW files here are lighter."}, "values": {"host_band_gap_in_HSE06_eV": 3.21, "stable_charges": [3, 1], "further_charges_may_be_stable": true, "transition_levels": [{"charges": "+3/+1", "above_valence_band_eV": 2.17, "below_conduction_band_eV": 1.04}], "formation_energy_with_fermi_level_at_valence_band_top_eV": {"+3": 0.61, "+2": 2.93, "+1": 4.96}, "formation_energy_with_fermi_level_in_mid_gap_eV": 5.43, "growth_for_these_energies": {"favours_the_defect": "most", "chemical_potentials_from_elements_at_0_K_eV": {"Al": -1.96}, "in_equilibrium_with": ["elemental Ga", "solid AlN from the Materials Project"]}, "capture_of_a_carrier": {"charge_before": 1, "captures": "hole", "zero_phonon_line_eV": 2.03, "relaxation_energy_eV": 0.71, "mean_phonon_energy_meV": 56, "huang_rhys_factor": 12.7, "classical_barrier_to_nonradiative_capture_eV": 0.6, "emission_peak_if_radiative_eV": 1.31, "emission_width_at_300_K_eV": 0.53}}, "bader_charges": {"method": "Bader's partition of r²SCAN's density in our DFT code, on VASP's structures and spins, in units of e. They are usually much smaller than formal charges.", "by_the_cell's_charge": {"+3": {"guest": 2.5, "nearest_neighbours": [{"element": "N", "count": 3, "mean_charge": -1.86, "in_the_perfect_crystal": -1.67}]}, "+1": {"guest": 2.49, "nearest_neighbours": [{"element": "N", "count": 4, "mean_charge": -1.87, "in_the_perfect_crystal": -1.67}]}}}, "second_code": {"method": "Our DFT code repeated the stable states in r²SCAN as single points on VASP's structures and spins, with its own PAW files and its own energies of the elements. It then searched each for a lower electronic state, with the spin free and the atoms held. The structures, the band edges, any change in a larger supercell and any hydrogen-like estimate are taken from the first calculation, so those aren't checked.", "levels_above_valence_band": {"(+3/+1)": {"VASP_eV": 2.17, "dft_eV": 2.2, "difference_as_percent_of_the_gap": 0.9}}, "formation_energy_from_the_elements_in_mid_gap": {"VASP_eV": 3.57, "dft_eV": 3.47, "difference_as_percent": -2.7}, "search_by_charge": {"+3": "It found no state more than 0.05 eV lower.", "+1": "It found no state more than 0.05 eV lower."}}, "g0w0": {"method": "Our DFT code ran G₀W₀ from r²SCAN, without spin–orbit coupling, on the host's own cell, with a k-mesh of 5×5×3, and on the defect's closed shells, with the supercell's 72 sites and one k-point. A closed shell's quasiparticle gives the level with the atoms held, and our own code corrects that for the cell's size, taking its charge as a point. VASP's energy of the relaxation that follows is added where an electron leaves, and subtracted where one arrives. A level that takes several electrons at once is the mean of its steps. These levels weren't converged in the cell's size or checked against measurements, and a d or f level can depend strongly on the functional from which G₀W₀ starts.", "host's_gap_eV": 3.54, "levels": {"(+3/+1)": {"r²SCAN's_level_as_percent_of_HSE06's_gap": 68, "G₀W₀'s_level_above_its_valence_band_eV": 2.26, "as_percent_of_its_gap": 64, "steps": [{"from_charge": 3, "to_charge": 2, "G₀W₀'s_level_with_the_atoms_held_eV": 3.12, "r²SCAN's_relaxation_energy_eV": 0.79, "change_in_a_larger_supercell_eV": 0.19, "doubt": "The guest has a host atom's site at a charge of +2 but not at +3, so this relaxation energy includes that rearrangement."}, {"from_charge": 1, "to_charge": 2, "G₀W₀'s_level_with_the_atoms_held_eV": 1.31, "r²SCAN's_relaxation_energy_eV": 0.71, "change_in_a_larger_supercell_eV": -0.03}]}}}}, "HSE06": {"method": {"name": "HSE06 supercell at one k-point, with the atoms relaxed from where r²SCAN left them after a search in PBEsol, and from the structures that were supplied afterwards, and corrected for its size, with r²SCAN's changes of energy in a larger supercell of 140 atoms", "program": "Our DFT code, after the semilocal runs in VASP 6.6.1, with our own scripts for the search, the relaxations and the size correction", "known_error": "As it's run here, against 9 measured levels of interstitials (all in Si or Ge), this method was 0.13 eV off on average, or 12% of the gap (28% at worst), where guessing mid-gap is 26% off. Any that it didn't find in the gap (2) count as at its edge. That missed our pass mark, since it lacked over a fifth of the levels. It gave no value for 1 more. The tests of the method as it's run here weren't blind: the calculation, and our rules for which values count, were refined after results on those cases had been seen, though nothing was fitted to them."}, "values": {"host_band_gap_eV": 3.21, "stable_charges": null, "transition_levels": [{"charges": "+3/+1", "above_valence_band_eV": 2.27, "below_conduction_band_eV": 0.94}, {"charges": "+1/0", "above_valence_band_eV": null, "below_conduction_band_eV": null}]}}, "DD-RSH-CAM": {"method": {"name": "DD-RSH-CAM supercell at one k-point, with the atoms relaxed from where r²SCAN left them after a search in PBEsol, and from the structures that were supplied afterwards, and corrected for its size, with r²SCAN's changes of energy in a larger supercell of 140 atoms", "program": "Our DFT code, after the semilocal runs in VASP 6.6.1, with our own scripts for the search, the relaxations and the size correction", "known_error": "As it's run here, against 9 measured levels of interstitials (all in Si or Ge), this method was 0.23 eV off on average, or 20% of the gap (54% at worst), and mostly too high, where guessing mid-gap is 26% off. Any that it didn't find in the gap (2) count as at its edge. That missed our pass mark, since it lacked over a fifth of the levels. It gave no value for 1 more. The tests of the method as it's run here weren't blind: the calculation, and our rules for which values count, were refined after results on those cases had been seen, though nothing was fitted to them."}, "values": {"host_band_gap_eV": 3.63, "stable_charges": null, "transition_levels": [{"charges": "+3/+1", "above_valence_band_eV": 2.7, "below_conduction_band_eV": 0.94}, {"charges": "+1/0", "above_valence_band_eV": null, "below_conduction_band_eV": null}]}}}, "agreement": "This defect has no settled list of stable charges in HSE06 or DD-RSH-CAM, so the functionals aren't compared on those, or on whether it has donor or acceptor levels. The one level that can be compared is (+3/+1): r²SCAN, HSE06 and DD-RSH-CAM put it 68%, 71% and 74% of the way up their gaps, and differ by 6% of the gap. Levels that aren't settled in HSE06 and DD-RSH-CAM are left out of this comparison, and may differ more. These results aren't independent: they share the structures that were supplied, the hybrids otherwise start from r²SCAN's structures and spins, or from each other's, and try no other charge, and r²SCAN takes HSE06's band edges.", "formation_energy_from_the_elements_in_mid_gap": {"about": "The guest comes from its element at 0 K, and any atom that it replaces returns to its own, so no compound limits their chemical potentials. The Fermi level is in the middle of HSE06's gap, and each method has its own lowest charge there. The elements have r²SCAN's structures and magnetic orders in each method, but for weak moments and moves worth under 0.05 eV, and any change that r²SCAN found in a larger supercell is added in each. Unless it's noted otherwise, the r²SCAN and rev-vdW-DF2 values are VASP's, shifted by our DFT code's difference from it on single points in r²SCAN. The HSE06 value comes from the same code and supercells as its levels, with no dispersion forces. The rev-vdW-DF2 value comes from single points in VASP on r²SCAN's structures and spins, at each charge within 0.5 eV of the lowest in r²SCAN. HSE06's and rev-vdW-DF2's formation energies haven't been checked against measurements.", "r²SCAN": {"program": "VASP, shifted towards our DFT code", "charge": 3, "energy_eV": 3.47}, "HSE06": {"no_value": "It isn't settled in this method."}, "rev-vdW-DF2": {"program": "VASP, shifted towards our DFT code", "charge": 3, "energy_eV": 3.57}, "agreement": {"on_the_sign": "they agree", "spread_eV": 0.1, "spread_as_percent_of_the_mean_size": 3}}, "explaining_quantities": {"about": "These are for the first supercell, and the charges that came out stable, except those whose energy is only an estimate. Each functional relaxes from the last one's structure, and stops once it's predicted to gain under 8 meV more (16 in r²SCAN, after its first step), so distances may be a few hundredths of an Å off its own minimum, or still the last one's. One k-point can split bonds that should be equal, by as much as 6% for a soft centre in a narrow gap, and so a splitting of that size doesn't show a real distortion. A guest's move off its site may be false too. Orbitals are Kohn–Sham ones at the supercell's one k-point, which misses the band edges, and count from that functional's own valence-band top with no correction for the cell's charge, so they aren't transition levels. The nearest atoms needn't all be bonded.", "host_band_edges_on_r²SCAN's_structure_with_the_mean_potentials_aligned": {"r²SCAN": {"valence_band_top_eV": 0.0, "conduction_band_bottom_eV": 2.33}, "HSE06": {"valence_band_top_eV": -0.56, "conduction_band_bottom_eV": 2.65}}, "host_static_permittivity_in_r²SCAN_principal_values": [9.6, 9.6, 10.6], "r²SCAN": {"moments_and_shares": "within VASP's atomic spheres", "by_charge": {"+3": {"nearest_atoms_Å": {"N": [1.9, 1.91, 1.91], "Ga": [2.38]}, "largest_move_of_a_host_atom_Å": 0.27, "the_cell's_moment_μB": 0, "highest_filled_orbital": {"eV": -0.29, "percent_on_the_guest": 0}, "lowest_empty_orbital": {"eV": 2.98, "percent_on_the_guest": 3}}, "+1": {"no_atom_moved_in_this_functional": true, "nearest_atoms_Å": {"N": [1.82, 1.86, 1.9, 1.98]}, "largest_move_of_a_host_atom_Å": 2.12, "the_cell's_moment_μB": 0, "highest_filled_orbital": {"eV": 1.49, "percent_on_the_guest": 0}, "lowest_empty_orbital": {"eV": 3.38, "percent_on_the_guest": 0}}}}, "HSE06": {"moments_and_shares": "Hirshfeld's and Voronoi's, in our DFT code", "by_charge": {"+3": {"is_settled": false, "nearest_atoms_Å": {"N": [1.89, 1.9, 1.9], "Ga": [2.4]}, "largest_move_of_a_host_atom_Å": 0.28, "the_cell's_moment_μB": 0, "highest_filled_orbital": {"eV": -0.33, "percent_on_the_guest": 0}, "lowest_empty_orbital": {"eV": 3.89, "percent_on_the_guest": 4}}, "+1": {"is_settled": false, "nearest_atoms_Å": {"N": [1.82, 1.86, 1.9, 1.99]}, "largest_move_of_a_host_atom_Å": 2.11, "the_cell's_moment_μB": 0, "highest_filled_orbital": {"eV": 1.7, "percent_on_the_guest": 0}, "lowest_empty_orbital": {"eV": 4.25, "percent_on_the_guest": 1}}}}, "DD-RSH-CAM": {"moments_and_shares": "Hirshfeld's and Voronoi's, in our DFT code", "by_charge": {"+3": {"is_settled": false, "nearest_atoms_Å": {"N": [1.88, 1.89, 1.89], "Ga": [2.4]}, "largest_move_of_a_host_atom_Å": 0.28, "the_cell's_moment_μB": 0, "highest_filled_orbital": {"eV": -0.35, "percent_on_the_guest": 0}, "lowest_empty_orbital": {"eV": 4.42, "percent_on_the_guest": 4}}, "+1": {"is_settled": false, "nearest_atoms_Å": {"N": [1.82, 1.86, 1.9, 1.99]}, "largest_move_of_a_host_atom_Å": 2.1, "the_cell's_moment_μB": 0, "highest_filled_orbital": {"eV": 1.91, "percent_on_the_guest": 0}, "lowest_empty_orbital": {"eV": 4.79, "percent_on_the_guest": 1}}}}}, "structure": {"host": {"relaxed_in": "r²SCAN", "relaxed_by": "our DFT code", "cell": {"a": 3.184, "c": 5.184}, "sites": [["Ga", "2b", "1/3", "2/3", 0], ["N", "2b", "1/3", "2/3", 0.3768]], "starting_structure": "a calculated one from the Materials Project"}, "defect_in_r²SCAN": {"supercell_vectors_Å": [[9.552, 0.0, 0.0], [4.776, 8.272, 0.0], [0.0, 0.0, 10.369]], "the_16_nearest_atoms_from_the_guest_by_charge_Å": {"+3": [["N", -1.49, -0.86, 0.8], ["N", 0.01, 1.73, 0.8], ["N", 1.51, -0.86, 0.8], ["Ga", -1.74, -1.0, -1.29], ["Ga", 0.02, 2.03, -1.28], ["Ga", 1.77, -0.99, -1.28], ["N", -1.53, 0.9, -1.67], ["N", 0.02, -1.77, -1.67], ["N", 1.57, 0.91, -1.69], ["Ga", -1.71, 0.99, 1.63], ["Ga", 0.01, -1.98, 1.63], ["Ga", 1.72, 0.99, 1.62], ["N", -3.19, 1.86, 0.86], ["N", 0.01, -3.7, 0.86], ["N", 3.22, 1.85, 0.86], ["Ga", -3.18, 1.85, -1.08]], "+1": [["N", 0.07, -0.08, 1.82], ["N", -1.39, 0.85, -0.9], ["N", 1.71, 0.79, -0.23], ["N", 0.19, -1.77, -0.88], ["Ga", 1.76, -0.57, -1.57], ["Ga", -1.5, 0.9, 2.35], ["Ga", 1.74, 0.87, 2.25], ["Ga", -3.01, -0.06, -0.3], ["Ga", 0.14, -1.94, 2.34], ["Ga", -1.43, 2.7, -0.29], ["Ga", -1.44, -2.82, -0.29], ["Ga", 1.75, 2.72, -0.22], ["Ga", -1.42, 0.85, -2.88], ["Ga", 1.75, -2.88, -0.22], ["N", -3.03, -0.06, 1.64], ["N", -1.44, 2.71, 1.66]]}}}, "notes": {"on all the methods": ["Charges from +3 to +1 were calculated, in a supercell of 72 atoms whose images lie 9.6 Å apart. There, at one mean-value k-point, away from Γ, VASP relaxed 45 defect structures with PBEsol, and then, with r²SCAN, the best at each charge that the defect held. A relaxation stops, often at its first step in the second functional, once it is predicted to gain under 4 meV more in the first or 8 meV in the second (16 after its first step), and that gain is counted. One that runs out of steps may have up to 50 meV left. The size correction (after Kumagai and Oba) uses a static permittivity of 9.6 to 10.6 by axis. Of the structures in PBEsol, 28 began from random places, at charges of +3, +2 and +1. Where PBEsol left other forms near the best there, the lowest few were relaxed in r²SCAN too. Last, two in PBEsol began from the best structure of a nearby charge. That stage, with its finds carried to nearby charges, lowered the first supercell's own state by 0.20 eV at +2 and 0.96 eV at +1. After all that, two more structures were supplied, since other runs of ours suggested a lower state or a further stable charge. At +2 and +1 there were two that we had reached by relaxations, at this charge or others, from a structure that a separate search of ours by DFT had found for the same defect in another supercell. Each was relaxed in r²SCAN in the first supercell and, if it was sound there, in the larger one, which decides. That lowered r²SCAN's own state by 0.15 eV at +2 and 0.40 eV at +1. Each form that we had reached so was also tried in PBEsol at any nearby charge where it seemed promising, and only the best were supplied.", "But for what was supplied, only its likeliest places and some random ones were calculated, so a lower one may have been missed.", "A guest that takes a host atom's site, and leaves that atom between the others, can count as this defect too, but the search often misses such forms. The values aren't compared with those of the two as separate defects, which may cost less.", "At a charge of +1 it has in effect taken one Ga's site in the first supercell, so the atom without a site is the host's.", "Only the nearest neighbours are listed, so longer bonds may be left out.", "Every value leaves out spin–orbit coupling, which in r²SCAN hardly changes the host's gap.", "The host was relaxed with its symmetry kept. On a coarser k-mesh that both codes took, VASP's gap with the supercell's PAW files differs from our DFT code's in HSE06 by −0.009 eV (−0.3%), and in DD-RSH-CAM by −0.003 eV (−0.1%).", "DD-RSH-CAM's share of exact exchange comes from the electronic permittivity in r²SCAN, and wasn't made self-consistent. Fitted to the screening in the random-phase approximation on r²SCAN's bands, its inverse range is 1.44 Å⁻¹.", "The search can still miss a lower structure. In 91 settled defects of a random sample, twelve further random starting structures at each charge that they held lowered the least energy at some Fermi level by over 0.1 eV in 11, in r²SCAN's first supercell. The median of those falls was 0.4 eV (17% of the gap), and the largest 1.9 eV. Counting unstable charges too, 27 of 424 states fell by over 0.1 eV. This record's values include no such further random structures.", "At a charge of +2, the stage with random starts replaced the search's earlier state, for a gain of under 0.5 eV. That earlier state didn't go on to any larger supercell or hybrid, where it could be the lower. ", "To scale any error here, 0.1 eV is 3.1% of this crystal's gap in HSE06. The tests and other runs of ours that the methods' notes cite mostly used earlier builds of the programs."], "on r²SCAN": ["Aligned by the mean electrostatic potential, HSE06's valence-band top lies 0.56 eV below r²SCAN's, and its conduction-band bottom 0.32 eV above r²SCAN's, whose gap is 2.33 eV with the supercell's settings. Unless it is said below, a deep level stays put while those edges move, so its depth changes by that edge's shift.", "With r²SCAN, VASP also relaxed the states that are stable or nearly so in a larger supercell, of 140 atoms whose images lie 12.2 Å apart, and corrected them likewise. That changed their energies by −0.23 eV at +3, −0.03 eV at +2 and −0.06 eV at +1. The results include those changes, while the structures and the relaxation that follows a capture are the first cell's. Any other charge takes the change of the nearest one that was repeated. Counting from the valence-band top, the first cell alone gave (+3/+1) at 2.09 eV; (+1/0) shallow, about 0.026 eV from the conduction-band bottom by a hydrogen-like model. Not all of that is settled. A still larger cell might move the formation energy by up to as much again, either way.", "The level (+3/+1) takes more than one electron at once (negative U), and there the charge +2 lies 0.15 eV higher.", "At a charge of +3, it has 3 N at 1.90 Å. At a charge of +1, it has 4 N at 1.82 to 1.98 Å, and one Ga atom has moved 2.1 Å away from it.", "From its element at 0 K, whatever else that would form, it costs 1.96 eV less.", "At a charge of +1 the defect can capture a hole from the valence-band top, which frees 2.03 eV. The atoms then move, by 3.1 amu^½ Å in mass-weighted distance, and give 0.71 eV to phonons, so the emission peaks at 1.31 eV. Of that relaxation, 0.17 eV is the correction for the cell's size, mostly for the ions' polarisation beyond it. The motion and its forces are only those within the cell. By the forces that set off that motion, the phonons' mean energy is 56 meV, and so the Huang–Rhys factor is 13. That makes the band 0.47 eV wide at half its height in the cold, and 0.53 eV at 300 K. The two states' parabolas cross 0.60 eV up, which is the classical barrier to capture without light. Any error in HSE06's gap passes into these energies. This capture is at the level (+2/+1), 2.03 eV above the valence-band top and 1.19 eV below the conduction-band bottom. That isn't among the levels above, since the state at a charge of +2 misses being stable by 0.15 eV where it comes nearest. In that state, with one unpaired electron and 35% of the atoms' spin on one Ga, it has 4 N at 1.84 to 1.98 Å, and one Ga atom has moved 2.2 Å away from it. Stiff modes rule the phonons' mean energy, so the Huang–Rhys factor is a lower bound. In our tests of an earlier version of this method in GaN, emission peaks were 0.15 to 0.9 eV too low, or 4 to 26% of its gap.", "No run was made at a negative charge, since the search stops where PBEsol shows no level of the defect's own for more electrons, so such a state isn't ruled out.", "No charge more negative than +1 was calculated. The defect may rearrange again to take more carriers, so which of those are stable isn't known.", "These numbers aren't settled, and are only for information. With the Fermi level at the valence-band top, the formation energy came out at 8.15 eV at a charge of 0. Counted from the valence-band top, the runs put the level (+1/0) at 3.19 eV.", "N₂ is taken as no richer than at 1000 K and 1 bar, and all else is at 0 K.", "The size correction reaches 2.4 eV in the first supercell, so the energy at a charge of +3 is less sure. HSE06 often makes so wide a gap too narrow, by a few tenths of an eV or, in the widest, by over 2 eV, so levels may lie further from one edge or both than is given, and one just inside the true gap may be missed. The edges' error also passes into the formation energies of charged states, and of those with a shallow or localised carrier.", "The chemical potentials rest on energies at 0 K in r²SCAN, by our DFT code, of the elements, the host and any competing phases, each relaxed within its symmetry and searched for lower magnetic states in small cells. Those phases were picked from lists of known and predicted crystals by earlier calculations and learned potentials' estimates, so one may have been missed. Unmeasured cells that seem to be only the host with a little of the guest weren't counted."], "on HSE06": ["Our DFT code then relaxed the perfect cell and five of the defect's structures in HSE06, on the same lattice. The perfect cell's atoms hardly moved. The valence-band top and the gap of 3.21 eV are HSE06's by our DFT code for the crystal's own cell, whose atoms were relaxed likewise, but on a k-mesh and with its symmetry kept. That hardly changed the gap.", "The study in r²SCAN has these doubts. No charge more negative than +1 was calculated. The defect may rearrange again to take more carriers, so which of those are stable isn't known. The hybrid started only from what was supplied, and from that study's structures, so a level beside a charge of 0 isn't settled here either.", "At each structure's end our DFT code searched for a lower electronic state, with the net spin free. The atoms were held in that search, so it can miss a state that is lower only once they have moved. For the states that count it found none more than 0.03 eV lower.", "Last, this hybrid relaxed the defect straight from each supplied structure. At +2 and +1 that gave the state that counts, whose gain on relaxing is from there.", "With r²SCAN, VASP also relaxed the states that are stable or nearly so in a larger supercell, of 140 atoms whose images lie 12.2 Å apart, and corrected them likewise. That changed their energies by −0.23 eV at +3, −0.03 eV at +2 and −0.06 eV at +1. HSE06 wasn't run in that cell, and its energies at those charges are given the same changes. Any other charge takes the change of the nearest one that was repeated.", "As the Fermi level rises through the gap, the defect's charge seems to go from +3 to +1, then 0. (+3/+1) lies 2.27 eV above the valence-band top and 0.94 eV below the conduction-band bottom. It takes more than one electron at once (negative U), and there the charge +2 lies 0.24 eV higher. (+1/0) is shallow: no supercell had that charge, and a hydrogen-like model with a calculated band mass of 0.19 free-electron masses binds it by roughly 0.026 eV. No negative state was found to be stable in the gap.", "Counting from the valence-band top, the study from r²SCAN's energies, in the same gap, has (+3/+1) at 2.18 eV; (+1/0) shallow, about 0.026 eV from the conduction-band bottom by a hydrogen-like model. Not all of that study's levels are settled.", "At a charge of +3, it has 3 N at 1.89 Å. At a charge of +1, it has 4 N at 1.82 to 1.99 Å, and one Ga atom has moved 2.1 Å away from it.", "The defect's own relaxation in HSE06 gained 0.01 eV at +3, 0.02 eV at +2 and 0.01 eV at +1.", "The following capture's numbers are only for information, and aren't settled, since one of its two states isn't counted as stable. At a charge of +1 the defect can capture a hole from the valence-band top, which frees 2.03 eV. The atoms then move, by 3.2 amu^½ Å in mass-weighted distance, and give 0.80 eV to phonons, so the emission peaks at 1.24 eV. Of that relaxation, 0.18 eV is the correction for the cell's size, mostly for the ions' polarisation beyond it. The motion and its forces are only those within the cell. By the forces that set off that motion, the phonons' mean energy is 58 meV, and so the Huang–Rhys factor is 14. That makes the band 0.51 eV wide at half its height in the cold, and 0.56 eV at 300 K. The two states' parabolas cross 0.48 eV up, which is the classical barrier to capture without light. Any error in HSE06's gap passes into these energies. This capture is at the level (+2/+1), 2.03 eV above the valence-band top and 1.18 eV below the conduction-band bottom. That isn't among the levels above, since the state at a charge of +2 misses being stable by 0.24 eV where it comes nearest. In that state, with one unpaired electron, it has 4 N at 1.84 to 1.98 Å, and one Ga atom has moved 2.2 Å away from it.", "No run was made at a charge of 0, so a deeper state there isn't ruled out. No run was made at a negative charge, since the search stops where PBEsol shows no level of the defect's own for more electrons, so such a state isn't ruled out.", "HSE06 often makes so wide a gap too narrow, by a few tenths of an eV or, in the widest, by over 2 eV, so levels may lie further from one edge or both than is given, and one just inside the true gap may be missed."], "on DD-RSH-CAM": ["Our DFT code then relaxed the perfect cell and five of the defect's structures in DD-RSH-CAM, on the same lattice. The perfect cell's atoms hardly moved. The valence-band top and the gap of 3.63 eV are DD-RSH-CAM's by our DFT code for the crystal's own cell, whose atoms were relaxed likewise, but on a k-mesh and with its symmetry kept. That hardly changed the gap. DD-RSH-CAM's share of exact exchange falls from 100% at short range to 18% at long range, which is the inverse of the crystal's electronic permittivity, and is half way between at 0.3 Å.", "The study in r²SCAN has these doubts. No charge more negative than +1 was calculated. The defect may rearrange again to take more carriers, so which of those are stable isn't known. The hybrid started only from what was supplied, and from that study's structures, so a level beside a charge of 0 isn't settled here either.", "At each structure's end our DFT code searched for a lower electronic state, with the net spin free. The atoms were held in that search, so it can miss a state that is lower only once they have moved. For the states that count it found none more than 0.03 eV lower.", "Last, this hybrid relaxed the defect straight from each supplied structure. At +2 and +1 that gave the state that counts, whose gain on relaxing is from there.", "With r²SCAN, VASP also relaxed the states that are stable or nearly so in a larger supercell, of 140 atoms whose images lie 12.2 Å apart, and corrected them likewise. That changed their energies by −0.23 eV at +3, −0.03 eV at +2 and −0.06 eV at +1. DD-RSH-CAM wasn't run in that cell, and its energies at those charges are given the same changes. Any other charge takes the change of the nearest one that was repeated.", "As the Fermi level rises through the gap, the defect's charge seems to go from +3 to +1, then 0. (+3/+1) lies 2.70 eV above the valence-band top and 0.94 eV below the conduction-band bottom. It takes more than one electron at once (negative U), and there the charge +2 lies 0.21 eV higher. (+1/0) is shallow: no supercell had that charge, and a hydrogen-like model with a calculated band mass of 0.19 free-electron masses binds it by roughly 0.026 eV. No negative state was found to be stable in the gap.", "Counting from the valence-band top, the study from r²SCAN's energies, in HSE06's gap of 3.2 eV, has (+3/+1) at 2.18 eV; (+1/0) shallow, about 0.026 eV from the conduction-band bottom by a hydrogen-like model. That puts (+3/+1) 1.04 eV below HSE06's conduction-band bottom. Not all of that study's levels are settled.", "At a charge of +3, it has 3 N at 1.89 Å. At a charge of +1, it has 4 N at 1.82 to 1.99 Å, and one Ga atom has moved 2.1 Å away from it.", "The defect's own relaxation in DD-RSH-CAM gained 0.02 eV at +3, 0.04 eV at +2 and 0.02 eV at +1.", "The following capture's numbers are only for information, and aren't settled, since one of its two states isn't counted as stable. At a charge of +1 the defect can capture a hole from the valence-band top, which frees 2.49 eV. The atoms then move, by 3.0 amu^½ Å in mass-weighted distance, and give 0.79 eV to phonons, so the emission peaks at 1.71 eV. Of that relaxation, 0.19 eV is the correction for the cell's size, mostly for the ions' polarisation beyond it. The motion and its forces are only those within the cell. By the forces that set off that motion, the phonons' mean energy is 59 meV, and so the Huang–Rhys factor is 13. That makes the band 0.51 eV wide at half its height in the cold, and 0.56 eV at 300 K. The two states' parabolas cross 0.93 eV up, which is the classical barrier to capture without light. Any error in DD-RSH-CAM's gap passes into these energies. This capture is at the level (+2/+1), 2.49 eV above the valence-band top and 1.14 eV below the conduction-band bottom. That isn't among the levels above, since the state at a charge of +2 misses being stable by 0.21 eV where it comes nearest. In that state, with one unpaired electron and 38% of the atoms' spin on one Ga and one N, it has 4 N at 1.83 to 1.99 Å, and one Ga atom has moved 2.2 Å away from it.", "No run was made at a charge of 0, so a deeper state there isn't ruled out. No run was made at a negative charge, since the search stops where PBEsol shows no level of the defect's own for more electrons, so such a state isn't ruled out."]}, "run_times": ["HSE06 single point, with a search for lower states, in our DFT code (72 atoms): 183 s on 8 vCPUs (AMD EPYC).", "HSE06 relaxation, with a search for lower states, in our DFT code (72 atoms): 93 s on 8 vCPUs (AMD EPYC).", "HSE06 band edges of the host in our DFT code (4 atoms): 6 s on 16 vCPUs (AMD EPYC).", "HSE06 relaxation of the host's own cell in our DFT code (4 atoms): 14 s on 8 vCPUs (Intel Xeon).", "HSE06 band edges of the host in our DFT code (4 atoms): 13 s on 8 vCPUs (AMD EPYC).", "HSE06 relaxation, with a search for lower states, in our DFT code, 3 runs (73 atoms): 12 to 20 s each on one H200.", "DD-RSH-CAM single point, with a search for lower states, in our DFT code (72 atoms): 326 s on 8 vCPUs (AMD EPYC).", "DD-RSH-CAM relaxation, with a search for lower states, in our DFT code (72 atoms): 157 s on 8 vCPUs (AMD EPYC).", "DD-RSH-CAM band edges of the host in our DFT code (4 atoms): 7 s on 16 vCPUs (AMD EPYC).", "DD-RSH-CAM relaxation of the host's own cell in our DFT code (4 atoms): 15 s on 8 vCPUs (AMD EPYC).", "DD-RSH-CAM band edges of the host in our DFT code (4 atoms): 21 s on 8 vCPUs (Intel Xeon).", "DD-RSH-CAM relaxation, with a search for lower states, in our DFT code, 3 runs (73 atoms): 28 to 38 s each on one H200.", "HSE06 relaxation, with a search for lower states, in our DFT code, 2 runs (73 atoms): 14 to 21 s each on one H100.", "HSE06 single point, with a search for lower states, in our DFT code (73 atoms): 18 s on one H100.", "DD-RSH-CAM relaxation, with a search for lower states, in our DFT code, 2 runs (73 atoms): 20 to 31 s each on one H100.", "DD-RSH-CAM single point, with a search for lower states, in our DFT code (73 atoms): 18 s on one H100.", "HSE06 single point of a reference in our DFT code (1 atoms): 12 s on 8 vCPUs (AMD EPYC).", "r²SCAN single point, with a search for lower states, in our DFT code, 3 runs (72 to 73 atoms): 39 to 87 s each on 8 vCPUs (AMD EPYC, AMD EPYC 9755, Intel Xeon).", "r²SCAN single point of a reference in our DFT code (1 atoms): 3 s on 8 vCPUs (AMD EPYC).", "G₀W₀ of the host in our DFT code (4 atoms): 4 s on 32 vCPUs (AMD EPYC).", "G₀W₀ of a doped supercell in our DFT code, 2 runs (73 atoms): 67 to 86 s each on 16 vCPUs (AMD EPYC 9755, Intel Xeon)."]}